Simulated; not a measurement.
{"formula": "La2NiRhGe4", "space_group": "Amm2", "property": "optical response and colour of a metal", "method": {"name": "r²SCAN", "program": "dft", "known_error": "In our tests on 21 metals, its reflectance near 633 nm missed the measured one by 4 percentage points in the median, but by 19 to 28 in copper, TiN and AuAl₂, and in an earlier test by 38 in VN."}, "notes": ["The spectrum is that of independent particles, without local fields or spin–orbit coupling. The free electrons' damping isn't calculated, but taken as 0.1 eV. The transitions between bands are smeared by 0.1 eV, and their lifetimes, which would smooth peaks and dips, are left out.", "A reflectance is a flat surface's at normal incidence, and the colour is that of its mirror reflection in daylight. They and ε are means over polarisations. The film is free-standing and has that mean ε, and the sunlight is AM1.5G. The sphere is far smaller than the wavelength, and a value for a range is a mean over photon energy.", "r²SCAN misplaces the f levels of La, so the transitions from or to them are unreliable.", "The lowest plasmon is taken as the first energy at which ε₁ rises through zero with an ε₂ under 2, or under 5 if that zero is sharp. The strongest peak of energy loss can lie far higher. Over 8 eV ε₁ often grazes zero, so the plasmon can be many eV wide, and another zero could have counted. Its energy hasn't been tested against measurement."], "values": {"unscreened_plasma_energy_of_free_electrons_eV": 4.24, "least_unscreened_plasma_energy_over_polarisations_eV": 2.72, "polarisation_of_plasmon_and_onset": "along a", "lowest_plasmon_eV": 14.92, "interband_onset_eV": null, "reflectance_percent": {"450 nm": 41, "550 nm": 45, "633 nm": 48, "650 nm": 49}, "permittivity_at_633_nm": {"ε1": 0.74, "ε2": 15}, "interband_ε2": {"0.5 eV": 48, "0.75 eV": 33, "1 eV": 24, "1.25 eV": 17, "1.5 eV": 18, "2 eV": 14, "3 eV": 12, "5 eV": 9.5}, "colour_CIELAB": {"L*": 73, "a*": 1, "b*": 4, "C*": 4}, "sunlight_absorbed_by_an_opaque_piece_percent": 46, "daylight_through_a_10_nm_film_percent": 32, "width_of_hyperbolic_range_eV": 0.0, "absorption_of_a_small_sphere_in_water_um2_per_um3": {"400 to 700 nm": 17, "700 to 1350 nm": 7.3}, "mean_interband_ε2_from_800_to_2500_nm": 26}, "structure": {"cell": {"a": 4.289, "b": 4.363, "c": 17.106}, "sites": [["La", "2a", 0, 0, 0], ["La", "2b", 0.5, 0, 0.2173], ["Ni", "2a", 0, 0, 0.7896], ["Rh", "2b", 0.5, 0, 0.4258], ["Ge", "2a", 0, 0, 0.3542], ["Ge", "2a", 0, 0, 0.6525], ["Ge", "2b", 0.5, 0, 0.5678], ["Ge", "2b", 0.5, 0, 0.854]], "relaxed_in": "r²SCAN", "starting_structure": "a calculated one from the Open Quantum Materials Database"}, "ground_state": {"method": "r²SCAN", "program": "dft", "energy_above_hull_meV_per_atom": 1, "magnetic_order": "none"}, "notes_on_the_results": {"notes": ["The free electrons' plasma energy is 4.24 eV (4.9 along a, 4.7 along b and 2.7 along c). The plasmon is given for light polarised along a, where the crystal conducts best. That polarisation's ε₁ first rises through zero at 2.34 eV, but with an ε₂ of 12 that is too damped to count as a plasmon. The lowest zero that is sharp, or has little loss, is the plasmon at 14.92 eV.", "For light polarised along a, the ε₂ of the transitions between bands is already over 1 at 0.3 eV, the lowest energy that is looked at, so no onset is given. A clear window, in which it stays under 1 just above the plasmon, is looked for only where the plasmon lies under 5 eV.", "At 633 nm, by axis, ε is −2.3 + 16i along a, 0.07 + 11i along b and 4.4 + 17i along c. Depending on the polarisation, it reflects 53% along a, 44% along b and 48% along c, a contrast of 9 points.", "The absorption of a small sphere of it in water has no strong, clear peak between 0.5 and 5 eV, but rises to 49 μm² per μm³ by 5 eV. The sphere's plasmon needs ε₁ near −3.5 and a small ε₂.", "From 4.08 eV to 5.31 eV, ε₁ is negative for one polarisation and positive for another, and that is the widest of several such stretches. But to count as hyperbolic it has to be larger in size than ε₂ in both, and no such range is 0.05 eV wide. Within that stretch it comes nearest at 4.60 eV, where ε is −0.26 + 10i along a, 1.5 + 10i along b and −1.1 + 9.7i along c."]}, "run_times": {"this_property": ["r²SCAN single point with independent-particle optics (8 atoms, 384 k-points, 192-point k-mesh for the optics, 139 bands, k·p interpolation between the k-points): 2.0 min on 4 vCPUs (AMD EPYC)."]}}